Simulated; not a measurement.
{"formula": "Rb2Hg(SeO3)2", "space_group": "R-3m", "property": "refractive index and optical absorption", "method": {"name": "r²SCAN by independent particles, moved to HSE06's gap, without excitons, local fields, phonons or spin–orbit coupling", "program": "dft", "known_error": "In our tests on 54 crystals with direct gaps over 1.2 eV, it missed the refractive index measured below the gap by 3% on average, while Abbe numbers were about a quarter too high, and absorption near the edge was often only half the measured."}, "notes": ["Local fields, which are strong in a molecule or a molecular ion, would lower the index most along its bonds, and can halve the birefringence. If p, d or f levels of Hg form a band edge, spin–orbit coupling mixes them, which can brighten a weak or forbidden transition, though not one that parity forbids.", "The onsets share the error of HSE06's gap. In our tests on 150 semiconductors to which it gave 1 to 4 eV, HSE06 missed the measured gap by 0.3 eV on average, and was up to about 1 eV too narrow in ionic ones.", "The remaining notes are on the crystal's structure and ground state.", "The gap in r²SCAN is typically 20 to 30% too narrow, by our tests."], "structure": {"cell": {"a": 5.799, "c": 19.912}, "sites": [["Rb", "6c", 0, 0, 0.1975], ["Hg", "3a", 0, 0, 0], ["Se", "6c", 0, 0, 0.3764], ["O", "18h", 0.1532, 0.8468, 0.587]], "relaxed_in": "r²SCAN", "starting_structure": "a calculated one, made by putting other elements into a structure from the Materials Project or the Crystallography Open Database and relaxing it with the learned potential PET-OMat"}, "values": {"refractive_index_at_long_wavelengths": 1.83, "electronic_permittivity": 3.34, "refractive_index_at_589_nm": 1.86, "refractive_index_at_589_nm_by_polarisation": {"across c": 1.91, "along c": 1.77}, "birefringence_at_long_wavelengths": 0.131, "birefringence_at_589_nm": 0.144, "abbe_number": 31, "onset_of_direct_absorption_at_1_per_μm_eV": 4.21, "onset_above_band_gap_eV": 0.52, "onset_of_direct_absorption_at_10_per_μm_eV": 4.96, "direct_absorption_at_589_nm_per_μm": 0, "efficiency_of_an_ideal_solar_cell_0.5_μm_thick_by_direct_absorption_percent": 0.0}, "ground_state": {"method": "r²SCAN", "program": "dft", "energy_above_hull_meV_per_atom": 10, "magnetic_order": "none"}, "notes_on_the_results": {"notes": ["Every transition is moved up by 1.12 eV, which makes the least direct gap 3.76 eV, as in HSE06. The band gap in HSE06 is 3.69 eV, and without phonons nothing is absorbed between the two.", "The transition across r²SCAN's least direct gap, at Γ, is forbidden or nearly so: its Kane energy 2|p|²/m is under 0.01 eV. The first transition at that point whose mean Kane energy is 1 eV or more lies 1.11 eV higher.", "Direct absorption that is under 1 per μm, but can still matter in a thick piece, begins at the least direct gap of 3.76 eV.", "The polarisations' onsets lie close together: their spread, from where one reaches 1 per μm to where all do, is 0.04 eV.", "Up to 11 eV, the mean ε₂, smoothed by 0.1 eV, has peaks of 2.1 at 5.7 eV, 3.9 at 6.7 eV, 3.5 at 8.6 eV and 2.7 at 10.3 eV."]}, "run_times": {"this_property": ["HSE06 single point (11 atoms, 4×4×4 k-mesh): 12 s on 16 vCPUs (Intel Xeon).", "r²SCAN single point with independent-particle optics (11 atoms, 108 k-points, 92 bands, k·p interpolation between the k-points): 19 s on 4 vCPUs (AMD EPYC).", "r²SCAN single point with independent-particle optics (11 atoms, 108 k-points, 1 k-point for the optics, 20 empty bands): 7 s on 4 vCPUs (AMD EPYC).", "Together these used 4.9 vCPU-minutes."]}}